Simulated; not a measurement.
{"formula": "C5H7N9", "space_group": "Pc", "property": "relaxed structure and formation energy", "method": {"name": "r²SCAN+rVV10", "program": "dft", "known_error": "On molecular and organic crystals with hydrogen in our tests, none with a Hubbard U, it put 14 formation energies 0.1 eV per atom below their measured enthalpies, and made volumes 5% too small, on average. Its competing phases and elements may have used any of our builds. Put on one zero, their energies agreed within 0.13 meV per atom in nine of ten, but about one magnetic run in fifty ended in another state."}, "notes": ["The hull is built from a list of measured and predicted phases of these elements, in the same method. Most of those were relaxed by a learned potential and then loosely by DFT, which in a few left the potential's cell as it was.", "The formation energy leaves out zero-point energy, which matters with so much hydrogen, and in our tests those of compounds rich in N–H bonds lay 0.06 to 0.19 eV per atom below their measured enthalpies.", "The cohesive energy is relative to free atoms, and not to free molecules.", "An organic compound can lie far above the hull and still keep, since its bonds change only over high barriers.", "The groups are judged by their atoms' distances, and leave out bonds to metals.", "A label such as C1 counts that element's sites, in the structure's order.", "The formation energy is relative to graphite, H₂ molecules and N₂ molecules.", "Our list of phases has no other structure of this formula, so none was compared.", "In a crystal of molecules, the gap in r²SCAN+rVV10 was typically 35 to 45% narrower than by G₀W₀ in our tests."], "structure": {"cell": {"a": 8.734, "b": 7.221, "c": 6.778, "beta": 103.26}, "sites": [["C", "2a", 0, 0.0163, 0], ["C", "2a", 0.0343, 0.3989, 0.6049], ["C", "2a", 0.4715, 0.3255, 0.5479], ["C", "2a", 0.8915, 0.1245, 0.4242], ["C", "2a", 0.9096, 0.3137, 0.4676], ["H", "2a", 0.2868, 0.2494, 0.318], ["H", "2a", 0.309, 0.0571, 0.9597], ["H", "2a", 0.3395, 0.4577, 0.9232], ["H", "2a", 0.4475, 0.0245, 0.8318], ["H", "2a", 0.5208, 0.3983, 0.0907], ["H", "2a", 0.6304, 0.1305, 0.6848], ["H", "2a", 0.672, 0.3615, 0.7626], ["N", "2a", 0.0977, 0.1222, 0.067], ["N", "2a", 0.1403, 0.4588, 0.7215], ["N", "2a", 0.3693, 0.2035, 0.4393], ["N", "2a", 0.4082, 0.015, 0.4557], ["N", "2a", 0.4409, 0.4952, 0.0209], ["N", "2a", 0.5966, 0.2657, 0.6829], ["N", "2a", 0.6946, 0.2705, 0.2459], ["N", "2a", 0.7551, 0.1028, 0.2848], ["N", "2a", 0.7842, 0.4006, 0.3527]], "relaxed_in": "r²SCAN+rVV10", "before_relaxation": {"source": "a measured one from the Crystallography Open Database", "space_group": "Pc", "cell": {"a": 8.867, "b": 7.289, "c": 7.092, "beta": 105.14}, "sites": [["C", "2a", 0, 0.014, 0], ["C", "2a", 0.0324, 0.4008, 0.5998], ["C", "2a", 0.4719, 0.3254, 0.5422], ["C", "2a", 0.8905, 0.1267, 0.4224], ["C", "2a", 0.907, 0.3134, 0.463], ["H", "2a", 0.3045, 0.246, 0.339], ["H", "2a", 0.3165, 0.046, 0.941], ["H", "2a", 0.3575, 0.469, 0.932], ["H", "2a", 0.4465, 0.023, 0.849], ["H", "2a", 0.5155, 0.413, 0.084], ["H", "2a", 0.6225, 0.147, 0.669], ["H", "2a", 0.6655, 0.347, 0.744], ["N", "2a", 0.0964, 0.1172, 0.0669], ["N", "2a", 0.1365, 0.4611, 0.7123], ["N", "2a", 0.3726, 0.2051, 0.4329], ["N", "2a", 0.4098, 0.0174, 0.4534], ["N", "2a", 0.441, 0.4975, 0.0174], ["N", "2a", 0.5959, 0.2662, 0.6763], ["N", "2a", 0.6922, 0.2687, 0.2445], ["N", "2a", 0.7547, 0.1021, 0.2845], ["N", "2a", 0.7819, 0.3998, 0.35]]}}, "values": {"formation_energy_eV_per_atom": 0.055, "energy_above_hull_meV_per_atom": 252, "cohesive_energy_eV_per_atom": 4.61, "band_gap_eV": 3.62, "gap_is_direct": false, "least_direct_gap_eV": 3.63, "density_g_per_cm3": 1.54, "volume_Å3_per_atom": 9.91, "magnetic_order": "none", "covalent_groups_of_non_metals_per_formula_unit": {"C4N5": 1, "CH7N4": 1}, "dimensions_of_bonding": 0, "is_polar": true, "nearest_neighbours_Å": {"H–N": 1.01, "C–N": 1.15, "N–N": 1.32}, "neighbours": {"C1 and C2": "1 N at 1.15 to 1.16 Å and 1 C at 1.40 Å (N–C–C 175 to 176°)", "C3": "3 N (2 at 1.33 and 1 at 1.35 Å)", "C4 and C5": "1 N at 1.35 Å and 2 C at 1.40 Å", "H1 and H4": "1 N at 1.02 Å, facing 1 N at 2.28 to 2.49 Å (N–H···N 137 to 147°)", "H2, H6 and H7": "1 N at 1.02 Å, facing 1 N at 2.00 to 2.18 Å (N–H···N 155 to 163°)", "H3 and H5": "1 N at 1.01 to 1.02 Å, facing 1 N at 1.88 to 1.95 Å (N–H···N 164 to 166°)", "N1 and N2": "1 C at 1.15 to 1.16 Å", "N3": "1 H at 1.02 Å, 1 C at 1.35 Å and 1 N at 1.40 Å (C–N–N 118°)", "N4": "2 H at 1.02 Å (109° apart) and 1 N at 1.40 Å", "N5 and N6": "2 H at 1.01 to 1.02 Å (120 to 121° apart) and 1 C at 1.33 Å", "N7": "2 N at 1.32 and 1.33 Å (112° apart)", "N8 and N9": "1 N at 1.32 to 1.33 Å and 1 C at 1.35 Å (N–N–C 106 to 107°)"}, "lowest_mixture_of_other_formulas": [{"formula": "C3H6N6", "space_group": "P2_1/c", "share_of_atoms": 0.833, "formation_energy_eV_per_atom": -0.23}, {"formula": "N2", "space_group": "P4_2/mnm", "share_of_atoms": 0.095, "formation_energy_eV_per_atom": -0.047, "structure_is_from": "the Materials Project"}, {"formula": "C", "share_of_atoms": 0.071}], "energy_above_that_mixture_meV_per_atom": 252}, "measured": ["Measured at 200 K: a = 8.867 Å, b = 7.289 Å, c = 7.092 Å and β = 105.14° (Inorganic Chemistry, 2009; COD 4301455). The relaxed volume is 6.0% smaller. In the measured cell, the relaxed fractional coordinates put every atom but H within 0.05 Å of its measured place, and every H within 0.21 Å. A measured place of H is often rough, above all where it was found with X-rays, which hardly see H and put it too near the atom that it is bonded to.", "Measured: volume 10.54 Å³/atom (200 K, diffraction)."], "notes_on_the_results": {"notes": ["DFT reaches this structure both by itself and after a learned potential has taken the relaxation's first steps. No distortion of lower symmetry was looked for, except any that an order of spins or orbitals brings, so the crystal may be unstable against one.", "Its volume ends 6% smaller than in the measured structure from which it began. The calculation leaves out thermal and zero-point expansion.", "The strongest bonds, judged by their lengths, form separate CH₇N₄ and C₄N₅ groups, and the shortest contact between those is H–N at 1.88 Å. Between atoms other than H it is N–N at 2.88 Å.", "The relaxed crystal is itself among the listed phases, and the Materials Project or the COD lists a sample in its space group.", "No moments survive from a start with parallel spins.", "The band gap is indirect, from a point near k = (0.5, 0, −0.27) to the zone-boundary point k = (0.5, 0, 0). At their nearest, the two edges' k-points lie 0.25 Å⁻¹ apart. The least direct gap lies at the zone-boundary point k = (0.5, 0, 0). Here k is in the reciprocal axes of the conventional cell."]}, "run_times": {"relaxation_and_ground_state": ["The learned potential PET-MAD, first guess at the structure, which DFT may not use (42 atoms): 23 s on 4 vCPUs (AMD EPYC).", "r²SCAN+rVV10 single point, 2 runs (42 atoms, 24 k-points, spin-polarised): 15 to 16 s each on 16 vCPUs (AMD EPYC).", "r²SCAN+rVV10 relaxation, 4 runs (42 atoms): from 8 s (24 k-points, 2 steps) to 34 s (24 k-points, 13 steps) on 16 vCPUs (AMD EPYC), summing to 81 s.", "r²SCAN+rVV10 single point with band energies, 2 runs (42 atoms, 24 k-points): 15 s (bands at 27 k-points) and 23 s (bands at 77 k-points) on 16 vCPUs (AMD EPYC).", "Together these used 42 vCPU-minutes."]}}